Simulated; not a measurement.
{"formula": "KSrCoH6", "space_group": "F-43m", "property": "point defect", "of": {"defect": "Sr vacancy"}, "method": {"name": "r²SCAN supercell at one k-point, searched from several starting structures in PBEsol, corrected for its size, and set against HSE06's band edges", "program": "VASP 6.6.1, with our DFT code for the band edges and the permittivity, and pydefect 0.10.1 for the correction"}, "notes": ["Only the nearest neighbours are listed, so longer bonds may be left out.", "The remaining notes are on the crystal's structure and ground state.", "The gap in r²SCAN is typically 20 to 30% too narrow, by our tests."], "caution": "Some of these results are doubtful; see the notes after them.", "structure": {"cell": {"a": 7.536}, "sites": [["K", "4a", 0, 0, 0], ["Sr", "4b", 0.5, 0.5, 0.5], ["Co", "4c", 0.25, 0.25, 0.25], ["H", "24g", 0.0448, 0.25, 0.25]], "relaxed_in": "r²SCAN", "starting_structure": "a calculated one, made by putting other elements into a structure from the Materials Project or the Crystallography Open Database and relaxing it with the learned potential PET-OMat"}, "values": {"stable_charges": null, "transition_levels": null, "formation_energy_with_fermi_level_at_valence_band_top_eV": null, "formation_energy_with_fermi_level_in_mid_gap_eV": null}, "ground_state": {"method": "r²SCAN", "program": "our DFT code", "energy_above_hull_meV_per_atom": 0, "magnetic_order": "none"}, "notes_on_the_results": {"notes": ["Charges from +2 to −2 were calculated, in a supercell of 72 atoms whose images lie 10.7 Å apart. There, at one mean-value k-point, away from Γ, VASP relaxed 14 defect structures with PBEsol, and then, with r²SCAN, the best at each charge that the defect held. A relaxation stops, often at its first step in the second functional, once it is predicted to gain under 4 meV more in the first or 8 meV in the second, and that gain is counted. One that runs out of steps may have up to 50 meV left. The size correction (after Kumagai and Oba) uses a static permittivity of 7.7.", "The band edges are HSE06's, by our DFT code, 4.4 eV apart. Aligned by the mean electrostatic potential, HSE06's valence-band top lies 1.50 eV below r²SCAN's, and its conduction-band bottom 0.50 eV above r²SCAN's, whose gap is 2.37 eV with the supercell's settings. Unless it is said below, a deep level stays put while those edges move, so its depth changes by that edge's shift.", "The defect's levels aren't settled, since at a charge of 0 a run didn't finish or didn't settle.", "The study goes on without counting those runs of the defect, so none of the numbers below is settled. As the Fermi level rises through the gap, the defect's charge goes from +2 to +1, then 0, then −1, then −2. (+2/+1) lies 1.21 eV above the valence-band top and 3.16 eV below the conduction-band bottom. (+1/0) lies 1.71 eV above the valence-band top and 2.66 eV below the conduction-band bottom. (0/−1) lies 2.20 eV above the valence-band top and 2.18 eV below the conduction-band bottom. (−1/−2) lies 2.62 eV above the valence-band top and 1.76 eV below the conduction-band bottom.", "At a charge of −2, its 12 nearest H (at first 2.69 Å away) move about 0.15 Å outwards, and its 4 nearest Co (at first 3.26 Å away) move about 0.15 Å outwards. At a charge of −1, with one unpaired electron and 92% of the atoms' spin on four Co, its 12 nearest H (at first 2.69 Å away) move about 0.15 Å outwards, and its 4 nearest Co (at first 3.26 Å away) move about 0.15 Å outwards. At a charge of 0, one H atom nearby moves 2.1 Å, and then has 1 H at 1.00 Å. At a charge of +1, with one unpaired electron and 69% of the atoms' spin on two Co, one H atom nearby moves 2.0 Å, and then has 1 H at 0.96 Å, while one other H atom moves 1.9 Å. At a charge of +2, one H atom nearby moves 2.1 Å, and then has 1 H at 0.94 Å, while one other H atom moves 2.1 Å.", "Formation energy, not settled: 5.55 eV with the Fermi level in mid-gap (2.62 eV at the valence-band top and 1.62 eV at the conduction-band bottom), with a chemical potential, counted from the element at 0 K, of −0.96 eV for Sr, in equilibrium with elemental Co, solid KH from the Materials Project and solid Sr₂CoH₆ (structure by analogy). By these energies the crystal can't form from H₂ at 1000 K and 1 bar (−0.71 eV for H), so the growth that needs the least of that gas is taken, whether or not it is the best.", "At a charge of −1 the defect can capture a hole from the valence-band top, which frees 2.20 eV. Its luminescence isn't settled, since the run at a charge of 0 with the atoms held didn't finish.", "At a charge of +2 and 0 at least one starting structure didn't settle, or rearranged the whole cell, and is left out. At a charge of 0 or above, the vacancy's holes can bond the anions around it in many ways. So further starting structures brought those anions together, or moved one towards the empty site. The most promising new structures, if any, were also relaxed in r²SCAN, and count where it finds them clearly lower. A still lower one isn't ruled out."], "on_the_method": {"known_error": "This sort of defect wasn't checked systematically, but donors' levels deeper than 0.1 eV were 0.4 eV from measured ones on average, and anion vacancies' 0.6 eV; formation energies were 0.5 eV off for Schottky and Frenkel pairs, nearly all in halides, and a like calculation of neutral oxygen vacancies was 0.8 eV off."}}, "run_times": {"this_property": ["Our DFT code, r²SCAN single point (9 atoms, 5×5×5 k-mesh): 6 s on 4 vCPUs (Intel Xeon).", "Our DFT code, HSE06 single point with band energies (9 atoms, 5×5×5 k-mesh, bands at 2 k-points): 15 s on 16 vCPUs (Intel Xeon).", "Our DFT code, r²SCAN single point with band energies (9 atoms, 6×6×6 k-mesh, bands at 4 k-points): 9 s on 4 vCPUs (Intel Xeon).", "Our DFT code, r²SCAN DFPT Γ-point phonons, permittivity and Born charges with their ground state (9 atoms, 5×5×5 k-mesh, further k-points of its own for the field's response): 47 s on 4 vCPUs (Intel Xeon).", "pydefect, finite-size charge corrections, 16 runs: 2 to 3 s each on 4 vCPUs, summing to 33 s.", "Its runs, timed or not, include those on the perfect crystal, and any on an element, but not those behind its hull of competing phases."]}}